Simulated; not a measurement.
{"formula": "FeNiPd14", "space_group": "Amm2", "property": "magnetic ground state among collinear orders", "method": {"name": "r²SCAN", "program": "dft", "known_error": "On metals of V to Ni other than oxides and halides in our tests, it told rightly whether a magnet has a net moment or is an antiferromagnet in 82 of 96, made strong magnets' net moments 14% too large on average, and gave moments to 13 of 22 that have no magnetic order. Its competing phases and elements may have used any of our builds. Put on one zero, their energies agreed within 0.13 meV per atom in nine of ten, but about one magnetic run in fifty ended in another state."}, "notes": ["The moments are spins alone, and a site's is that within a sphere whose radius is about 0.4 of its atom's shortest bond.", "A label such as Pd1 counts that element's sites, in the structure's order.", "Moments that are too large can reverse the polarisation's sign, as they do in iron.", "r²SCAN puts the magnetic metals Cr, Fe and Co too low in energy beside many of their compounds, so one that has been made can seem unstable, most of all where that element is among its competing phases.", "In our tests r²SCAN made most magnetic metals' net moments too large, a few by over half. A weak moment can be several times too large, and even a large one may not be real."], "caution": "Some of these results are doubtful; see the notes after them.", "structure": {"cell": {"a": 8.954, "b": 5.516, "c": 9.485}, "sites": [["Fe", "2a", 0, 0, 0], ["Ni", "2a", 0, 0, 0.4889], ["Pd", "2b", 0.5, 0, 0.3392], ["Pd", "2b", 0.5, 0, 0.8385], ["Pd", "4c", 0.2474, 0, 0.168], ["Pd", "4c", 0.2485, 0, 0.668], ["Pd", "4d", 0, 0.2492, 0.7412], ["Pd", "4e", 0.5, 0.2498, 0.0874], ["Pd", "8f", 0.2363, 0.2496, 0.9215]], "relaxed_in": "r²SCAN", "starting_structure": "a calculated one from the Alexandria database"}, "values": {"magnetic_order": "ferromagnetic", "kind_of_order_is_decided_in_this_method": true, "net_moment_μB_per_formula_unit": 9.34, "magnetisation_T": 0.46, "site_moments_μB": {"Fe": 3.57, "Ni": 1.19, "Pd1": 0.28, "Pd2": 0.35, "Pd3": 0.35, "Pd4": 0.34, "Pd5": 0.35, "Pd6": 0.39, "Pd7": 0.37}, "spin_polarisation_at_fermi_level_percent": -72, "list_of_orders": [{"order": "parallel spins", "energy_meV_per_magnetic_atom": 0}, {"order": "spins opposed in none of the Fe–Fe pairs at 5.49 Å and half at 8.95 Å", "energy_meV_per_magnetic_atom": 25}, {"order": "spins opposed in none of the Fe–Fe pairs at 5.49 Å and all at 8.95 Å", "energy_meV_per_magnetic_atom": 49}, {"order": "spins opposed in all of the Fe–Fe pairs at 5.49 Å and none at 8.95 Å", "energy_meV_per_magnetic_atom": 74}]}, "ground_state": {"method": "r²SCAN", "program": "dft", "energy_above_hull_meV_per_atom": 34}, "notes_on_the_results": {"notes": ["By their coarse meshes of k-points, the list's energies can be several meV off.", "The polarisation is averaged over about 0.1 eV, and is negative since it favours the minority spin.", "This is the lowest state found from nine collinear starts. The list's distances and energies, per Fe or Ni atom, are from rougher runs with fewer k-points, on the structure relaxed from parallel spins. With the two compared states relaxed and with the full k-points, the best other state of short period (spins opposed in none of the pairs at 5.49 Å and all at 8.95 Å) lies 49 meV per Fe or Ni atom higher. An order that turns over less often, as with two layers up and two down, or unevenly, as with one spin in four, lies closer to parallel spins, at +25 meV per Fe or Ni atom in the rougher runs, but isn't counted as the best other state. The list leaves out further states, from +78 up."]}}